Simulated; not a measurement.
{"formula": "IrSiS", "space_group": "P2_1/c", "property": "electric field gradients and quadrupole couplings", "method": {"name": "r²SCAN", "program": "dft", "known_error": "These runs use's own PAW data, which differ from the ground state's."}, "notes": ["The gradients are for atoms at rest. Vzz is the tensor's principal value of largest size. A coupling is the size of eQVzz/h, for the isotope's tabulated quadrupole moment Q (Stone, IAEA, INDC(NDS)-0833, 2021).", "Spin–orbit coupling is left out, which can move the gradients at and beside Ir. In our tests it moved some heavy elements' by next to nothing, and Bi's in Bi₂Se₃ by over half.", "The remaining notes are on the crystal's structure and ground state.", "The gap in r²SCAN is typically 20 to 30% too narrow, by our tests."], "caution": "Some of these results are doubtful; see the notes after them.", "values": {"sites": {"Ir": {"Vzz_1e21_V_per_m2": 15.8, "asymmetry": 0.29, "Vzz_axis": "at 86° to its shortest bond (to Si)", "isotope": "191Ir", "quadrupole_coupling_size_MHz": 312, "highest_NQR_line_MHz": 158}, "Si": {"Vzz_1e21_V_per_m2": -7.39, "asymmetry": 0.18}, "S": {"Vzz_1e21_V_per_m2": -2.15, "asymmetry": 0.97, "isotope": "33S", "quadrupole_coupling_size_MHz": 3.61, "highest_NQR_line_MHz": 2.07}}}, "structure": {"cell": {"a": 5.861, "b": 5.896, "c": 5.954, "beta": 111.6}, "sites": [["Ir", "4e", 0.2283, 0.005, 0.2079], ["Si", "4e", 0.1606, 0.1304, 0.8164], ["S", "4e", 0.3392, 0.6126, 0.1355]], "relaxed_in": "r²SCAN", "starting_structure": "a guess, made by putting other elements into another crystal's structure, and relaxing or resizing it with learned potentials"}, "ground_state": {"method": "r²SCAN", "program": "dft", "energy_above_hull_meV_per_atom": 0, "magnetic_order": "none"}, "notes_on_the_results": {"notes": ["By Löwdin's projections in the DFT code, Ir's d orbitals hold 8.01 electrons, and dxy + dx²−y² − (dxz + dyz)/2 − dz² is +0.17, with z along the axis of Vzz. These counts move charge from anions to cations, so they compare only between sites with like neighbours, and to about 0.03 electron. A positive imbalance makes Vzz more positive, but uneven p orbitals, which aren't counted, often outweigh it.", "The gradient at Ir is less sure than the known error says.", "Where the asymmetry is near 1, Vzz's sign and axis say little."]}, "run_times": {"this_property": ["r²SCAN single point with electric field gradients (12 atoms, 192 k-points): 29 s on 4 vCPUs (Intel Xeon).", "r²SCAN single point (12 atoms, 192 k-points): 36 s on 4 vCPUs (Intel Xeon).", "Together these used 4.3 vCPU-minutes."]}}